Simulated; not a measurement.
{"property": "XPS core-level shifts at a defect", "host": "bulk 2H-WSe₂", "formula": "WSe2", "space_group": "P6_3/mmc", "defect": "N on a site of Se next to Nb on a site of W", "symbol": "N_Se–Nb_W(0)", "charge": 0, "series": ["Core-level shifts of Nb in bulk 2H-WSe₂", "Core-level shifts of the host's atoms around a guest on a site of Se next to Nb on a site of W in bulk 2H-WSe₂"], "method": "Every value is calculated by DFT, and not measured, in the plane-wave PAW program VASP 6.6.1. The cell has 120 sites, on the measured lattice (Schutte et al., Journal of Solid State Chemistry, 1987, doi:10.1016/0022-4596(87)90057-0), with one mean-value k-point, a cutoff of 410 eV and the PAW files N, Nb_sv, Se_GW and W_sv. The start is the lowest state of this charge in an earlier search of many sites, shapes and spins, in r²SCAN and HSE06. Its relaxation is in the meta-GGA r²SCAN, as a closed shell. That state's bonds, charges and core levels are used to choose at most three atoms, within 5.5 Å of the defect. On that structure, r²SCAN, the screened hybrid HSE06 and the GGA PBEsol give each one's binding energy as the difference of two total energies (ΔSCF), without and with a whole core hole. Its electron leaves the cell, the valence electrons relax, and the atoms and the other core electrons are held. The hole has no spin, and there is no spin–orbit coupling. Such an energy holds a constant of the PAW file, so only its shift is given, from a reference in the same supercell. Our own code aligns each cell with the perfect one by its far atoms' core levels, and takes out the potential of a charged defect's images, as Kumagai and Oba's point charges (Phys. Rev. B 89, 195205) in the crystal's calculated static permittivity. Bader charges are from critic2, with the smooth valence density summed in the whole density's basins, so they can differ from all-electron ones. The warm-ups start from neutral atoms' density, which in a charged cell draws a harmless warning from VASP's mixer (BRMIX).", "definitions": "A positive shift is to a higher binding energy. It's that between two peaks of one sample, with one Fermi level, in the limit of few defects. A defect that moves the Fermi level also moves all the peaks together, which isn't counted. A charged defect's own potential is counted, with no screening by free carriers or by a nearby defect of the other sign. The initial-state part is from the Kohn–Sham core level in the ground state, and the screening part is the rest, which is negative where the electrons screen the hole better than at the reference. The final state is the one that an SCF with a closed shell reached, and there are no satellites, widths or intensities. Few atoms lie beside a dilute defect, so a shift doesn't show that its peak could be seen. A small v is a vacancy.", "lab_check": "This method missed its lab check, whose mark was a mean miss of 25%. On 36 shifts of a host's atom with one or two known bonds changed, r²SCAN's mean miss was 0.63 eV, or 56% of the measured shifts' mean size (59% in HSE06 and 52% in PBEsol). Of the 34 that were measured at 0.3 eV or more, it gave 33 the right sign and 1 almost no shift, but it gave the smaller shift of Si–H in silicon the wrong sign. All are lines of O, C, Si, Ge or As, so no metal's line was checked, and none was measured at a lone defect in a bulk crystal. They are of the same bond at a surface, at an interface or in a film, where its strain, screening and charge differ. Our shift was too large in 13 of the 14 where our defect was charged (mostly O–H), and too small in 15 of the 22 where it was neutral. On 6 shifts between two forms of a guest, mostly in heavily doped or implanted samples, r²SCAN's mean miss was 2.55 eV (89%), with every sign right. Most of that miss is from two shifts in SiO₂ between forms of opposite charge, which it made about 2.5 times too large.", "known_error": "In our tests in r²SCAN, a cell about twice as large moved 35 shifts at 16 charged defects by a mean 0.02 eV (1.5% of their mean size) and at most 0.08, and 12 shifts at 6 neutral ones by a mean 0.04 eV (6%) and at most 0.15, at a deep defect in silicon. A cutoff of 600 eV with harder PAW files for the light elements moved 20 shifts by a mean 0.01 eV (0.7%). Like atoms' core levels in the perfect cells differ by up to 0.04 eV, and mostly by under 0.01, so a shift of under 0.1 eV means little. Searching 61 defects again, with three times the random moves, found a lower state at 7 of their 183 stable charges (4%).", "lines": [{"line": "N 1s", "atom": "N1", "which": "the defect's own N", "neighbours_in_r²SCAN": "2 W at 1.99 Å and 1 Nb at 2.02 Å", "Bader_charge_in_r²SCAN_e": -1.24, "against": "the line of N_Se(-1) in the same crystal", "no_value": {"r²SCAN": "With the core hole, the far atoms feel about half of the usual charge or less, by a rough test of ours. So unless a filled defect level is only polarised, the valence band may have given the defect much of an electron, leaving a hole spread over the cell, whose energy this cell can't give."}}, {"line": "Nb 3d", "atom": "Nb2", "which": "the defect's own Nb", "neighbours_in_r²SCAN": "1 N at 2.02 Å and 5 Se at 2.58 to 2.62 Å", "Bader_charge_in_r²SCAN_e": 1.6, "against": "the line of Nb_W(-1) in the same crystal", "shift_eV": {"r²SCAN": 0.53, "HSE06": 0.6, "PBEsol": 0.5}, "agreement_between_methods": "The three methods agree on the sign. They span 0.10 eV, or 18% of their mean size.", "parts_in_r²SCAN_eV": {"initial_state": 0.56, "screening": -0.03}, "alignment_and_images_included_in_r²SCAN_eV": 0.17, "reference_sites_in_r²SCAN": [{"neighbours": "6 Se at 2.56 Å and 6 W at 3.29 to 3.30 Å", "Bader_charge_e": 1.43}]}, {"line": "W 4f", "atom": "W3", "which": "the W whose bonds the defect changes most, or one of several such, which is on or near a site of its own, 2.0 Å from the nearest part of the defect", "neighbours_in_r²SCAN": "1 N at 1.99 Å and 5 Se at 2.53 to 2.55 Å", "Bader_charge_in_r²SCAN_e": 1.31, "against": "the line of W in the perfect crystal", "shift_eV": {"r²SCAN": 0.01, "HSE06": 0.04, "PBEsol": 0.0}, "agreement_between_methods": "The three methods agree that it's within 0.1 eV of zero. They span 0.04 eV.", "parts_in_r²SCAN_eV": {"initial_state": 0.01, "screening": 0.0}, "alignment_and_images_included_in_r²SCAN_eV": -0.07, "reference_sites_in_r²SCAN": [{"neighbours": "6 Se at 2.52 to 2.53 Å", "Bader_charge_e": 1.1}]}], "structure_in_r²SCAN": {"shape": "One N lies 0.76 Å from a 3-fold site of Se, with 2 W at 1.99 Å and 1 Nb at 2.02 Å. One Nb lies on a 6-fold site of W, with 1 N at 2.02 Å, 5 Se at 2.58 to 2.62 Å and 4 W at 3.08 to 3.31 Å. Those two atoms are 2.02 Å apart.", "largest_force_eV_per_Å": 0.02, "triplet_above_the_closed_shell_at_this_structure_and_k_point_eV": 0.4, "nearest_and_most_shifted_atoms": {"columns": "atom, x, y and z (Å from the defect's middle), Bader charge (e), and initial-state shift (eV; N 1s, Nb 3d, Se 3d and W 4f) from its own site in the perfect crystal, or for one of the defect's own atoms from its reference", "rows": ["N1 0.001 0.904 0.454 -1.24 +0.75", "Nb2 -0.001 -0.904 -0.454 +1.60 +0.56", "W3 -1.520 1.779 -0.490 +1.31 +0.01", "W4 1.521 1.779 -0.491 +1.31 +0.01", "Se5 1.653 -1.957 1.230 -0.61 -0.25", "Se6 -1.655 -1.959 1.228 -0.61 -0.25", "Se7 1.668 -1.994 -2.100 -0.62 -0.28", "Se8 -1.673 -1.996 -2.098 -0.61 -0.27", "Se9 -0.002 0.902 -2.348 -0.57 -0.38", "Se10 -1.606 3.664 1.209 -0.55 -0.06", "Se11 3.198 0.864 1.203 -0.56 -0.08", "Se12 1.611 3.667 1.205 -0.55 -0.06", "Se13 -3.199 0.864 1.204 -0.56 -0.08", "W14 3.302 -1.041 -0.435 +1.09 -0.08", "W15 -3.307 -1.045 -0.433 +1.09 -0.08", "W16 1.660 -3.875 -0.423 +1.10 -0.03"]}, "references": {"N_Se(-1)": "One N lies 0.70 Å from a 3-fold site of Se, with 3 W at 2.02 Å.", "Nb_W(-1)": "One Nb lies on a 6-fold site of W, with 6 Se at 2.56 Å and 6 W at 3.29 to 3.30 Å."}, "primitive_cell_Å": ["3.2820 0.0000 0.0000", "-1.6410 2.8423 0.0000", "0.0000 0.0000 12.9600"], "supercell_matrix": [[0, -4, 0], [1, 0, 1], [-5, -3, 0]], "nearest_image_Å": 13.1}, "run_times": ["r²SCAN relaxation in VASP, with core levels and a triplet's single point, 3 runs (120 atoms): 672 to 810 s each on 16 vCPUs (AMD EPYC, Intel Xeon).", "r²SCAN relaxation of the perfect cell in VASP, with core levels (120 atoms): 370 s on 16 vCPUs (AMD EPYC).", "r²SCAN single point in VASP, and its Bader charges in critic2, 4 runs (120 atoms): 205 to 273 s each on 16 vCPUs (AMD EPYC).", "r²SCAN single points without a core hole and with each, in VASP, from a semilocal warm-up, 5 runs (120 atoms): 306 to 1,423 s each on 16 vCPUs (AMD EPYC).", "HSE06 single point without a core hole, in VASP, from a semilocal warm-up, 3 runs (120 atoms): 1,375 to 1,777 s each on 16 vCPUs (AMD EPYC, Intel Xeon).", "HSE06 single point with a core hole, in VASP, from a semilocal warm-up, 5 runs (120 atoms): 1,050 to 2,560 s each on 16 vCPUs (AMD EPYC, Intel Xeon).", "PBEsol single points without a core hole and with each, in VASP, from a semilocal warm-up, 4 runs (120 atoms): 198 to 898 s each on 16 vCPUs (AMD EPYC, Intel Xeon).", "PBEsol single point without a core hole, in VASP, from a semilocal warm-up (120 atoms): 175 s on 16 vCPUs (AMD EPYC)."]}